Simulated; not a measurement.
{"formula": "CsKAuF6", "space_group": "Cm", "property": "magnetic ground state among collinear orders", "method": {"name": "r²SCAN", "program": "dft", "known_error": "On insulators without a U in our tests, it told rightly whether a magnet has a net moment or is an antiferromagnet in 124 of 135, missed measured ordered moments by 0.4 μB on average, and gave an order to 9 of 22 that really have none. Its competing phases and elements may have used any of our builds. Put on one zero, their energies agreed within 0.13 meV per atom in nine of ten, but about one magnetic run in fifty ended in another state."}, "notes": ["The moments are spins alone, and a site's is that within a sphere whose radius is about 0.4 of its atom's shortest bond.", "A label such as F1 counts that element's sites, in the structure's order.", "The values with spin–orbit coupling rest on a further run, with no atom moved and the spins started along c. All the others leave it out."], "caution": "Some of these results are doubtful; see the notes after them.", "values": {"magnetic_order": "antiferromagnetic", "kind_of_order_is_decided_in_this_method": true, "net_moment_μB_per_formula_unit": 0.0, "site_moments_μB": {"Au": [0.39, -0.39], "F1": [0.21, -0.21], "F2": [0.23, -0.23]}, "with_spin_orbit": {"sizes_of_spin_moments_μB": {"Au": 0.38, "F": {"from": 0.02, "to": 0.22}}}, "without_it_on_the_same_k_points": {"sizes_of_spin_moments_μB": {"Au": 0.39, "F": {"from": 0.02, "to": 0.23}}}, "list_of_orders": [{"order": "the ground state's order (spins opposed in all of the Au–Au pairs at 4.86 Å, none at 5.96 Å and all at 6.21 Å)", "energy_meV_per_magnetic_atom": -1.2}, {"order": "spins opposed in none of the Au–Au pairs at 4.86 Å, none at 5.96 Å and all at 6.21 Å", "energy_meV_per_magnetic_atom": -1.1}, {"order": "spins opposed in all of the Au–Au pairs at 4.86 Å, all at 5.96 Å and half at 6.21 Å", "energy_meV_per_magnetic_atom": -0.7}, {"order": "spins opposed in none of the Au–Au pairs at 4.86 Å, all at 5.96 Å and half at 6.21 Å", "energy_meV_per_magnetic_atom": -0.6}, {"order": "parallel spins", "energy_meV_per_magnetic_atom": 0}]}, "structure": {"cell": {"a": 10.894, "b": 5.964, "c": 4.864, "beta": 89.97}, "sites": [["Cs", "2a", 0, 0, 0], ["K", "2a", 0.3467, 0, 0.5536], ["Au", "2a", 0.671, 0, 0.2934], ["F", "2a", 0.4931, 0, 0.0862], ["F", "2a", 0.8414, 0, 0.5172], ["F", "4b", 0.0998, 0.2662, 0.5204], ["F", "4b", 0.2446, 0.2629, 0.0736]], "relaxed_in": "r²SCAN", "starting_structure": "a calculated one from the Alexandria database"}, "ground_state": {"method": "r²SCAN", "program": "dft", "energy_above_hull_meV_per_atom": 21}, "notes_on_the_results": {"notes": ["By their coarse meshes of k-points, the list's energies can be several meV off.", "Spins are opposed in all of the Au–Au pairs at 4.86 Å and in none at 5.96 Å.", "This is the lowest state found from seven collinear starts. The list's distances and energies, per Au, are from rougher runs with fewer k-points, on the structure relaxed from parallel spins. With the full k-points, and relaxed only where that promised a gain, this state lies 1.2 meV per Au below parallel spins. Relaxing this order promised next to no gain, so its structure is the one to which the parallel start relaxed. The list leaves out further states, from 0.0 up.", "Without a U, the gap in r²SCAN of a compound with moments on an open d shell can be several times too narrow."]}}